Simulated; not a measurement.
{"formula": "AlTaO4", "space_group": "C2/m", "property": "point defect", "of": {"defect": "Cl on O's site", "site": ["O", "4i", 0.1413, 0, 0.026]}, "method": {"name": "r²SCAN supercell at one k-point, searched from several starting structures in PBEsol, relaxed in VASP, given its energies by single points in our DFT code, corrected for its size, and set against HSE06's band edges", "program": "VASP 6.6.1 for the supercells' structures, with our DFT code for their energies, our DFT code for the band edges and the permittivity, and pydefect 0.10.1 for the correction", "known_error": "Twenty donors' levels were 0.15 eV from measured ones on average, but the seven deeper than 0.1 eV were 0.4 off and the worst 1.4; formation energies were 0.5 eV off for Schottky and Frenkel pairs, nearly all in halides, and a like calculation of neutral oxygen vacancies was 0.8 eV off. All those tests but the oxygen vacancies' had VASP's energies for the supercells, and not our DFT code's. The cells weren't relaxed again in our DFT code, which would usually change the energies only slightly. A capture's relaxation and emission peak are more sensitive to that."}, "notes": ["The remaining notes are on the crystal's structure and ground state.", "A real form can lie above another if it is made at high pressure or temperature. DFT can also misrank two forms, as r²SCAN puts rutile above anatase, and hcp Co above bcc.", "In a wide-gap oxide of Ti, V, Nb, Ta, Mo or W, the gap in r²SCAN is typically 0 to 15% below the measured edge of absorption, by our tests."], "caution": "Some of these results are doubtful; see the notes after them.", "values": {"host_band_gap_eV": 5.74, "stable_charges": [1, 0], "further_charges_may_be_stable": true, "transition_levels": [{"charges": "+1/0", "above_valence_band_eV": 4.84, "below_conduction_band_eV": 0.91}], "formation_energy_with_fermi_level_at_valence_band_top_eV": {"+1": -2.23, "0": 2.61, "-1": 9.0}, "formation_energy_with_fermi_level_in_mid_gap_eV": 0.65, "growth_for_these_energies": {"favours_the_defect": "most", "chemical_potentials_from_elements_at_0_K_eV": {"Cl": -1.71, "O": -3.92}, "in_equilibrium_with": ["solid Al₂O₃ from the Materials Project", "solid Ta₂Cl₅ from the Materials Project"]}, "unpaired_electrons": {"+1": 0, "0": 1}, "capture_of_a_carrier": {"charge_before": 0, "captures": "hole", "zero_phonon_line_eV": 4.84, "relaxation_energy_eV": 0.72, "mean_phonon_energy_meV": 94, "huang_rhys_factor": null, "classical_barrier_to_nonradiative_capture_eV": 5.86, "emission_peak_if_radiative_eV": 4.12, "emission_width_at_300_K_eV": 0.63}}, "structure": {"cell": {"a": 12.131, "b": 3.779, "c": 6.457, "beta": 107.69}, "sites": [["Al", "4i", 0.2009, 0, 0.3208], ["Ta", "4i", 0.1057, 0, 0.7334], ["O", "4i", 0.0576, 0, 0.3646], ["O", "4i", 0.1413, 0, 0.026], ["O", "4i", 0.2623, 0, 0.642], ["O", "4i", 0.3585, 0, 0.2974]], "relaxed_in": "r²SCAN", "starting_structure": "a measured one from the Crystallography Open Database"}, "ground_state": {"method": "r²SCAN", "program": "our DFT code", "energy_above_hull_meV_per_atom": 7, "magnetic_order": "none"}, "notes_on_the_results": {"notes": ["Charges from +1 to −1 were calculated, in a supercell of 96 atoms whose images lie 9.9 Å apart. There, at one mean-value k-point, away from Γ, VASP relaxed eleven defect structures with PBEsol, and then, with r²SCAN, the best at each charge that the defect held. A relaxation stops, often at its first step in the second functional, once it is predicted to gain under 4 meV more in the first or 8 meV in the second, and that gain is counted. One that runs out of steps may have up to 50 meV left. The size correction (after Kumagai and Oba) uses a static permittivity of 9.0 to 13.3 by axis. Of three sites it is on the one that is lowest at a charge of +1, by 0.33 and 1.62 eV in PBEsol. Its other charges were started only there, and on another site its levels may differ. Of the four sites that O has, only three were calculated.", "Aligned by the mean electrostatic potential, HSE06's valence-band top lies 0.76 eV below r²SCAN's, and its conduction-band bottom 0.33 eV above r²SCAN's, whose gap is 4.65 eV with the supercell's settings. These values leave out spin–orbit coupling, which hardly changes the ground state's gap. Unless it is said below, a deep level stays put while those edges move, so its depth changes by that edge's shift.", "The formation energies and levels are from single points in our DFT code with r²SCAN, at the same k-point, on the structures that VASP relaxed: the perfect cell's and the defect's at charges of +1, 0 and −1. The elements' energies are our DFT code's too, as the chemical potentials are. The structures, the spins, the orbitals that decide which states count and the relaxation that follows a capture are VASP's. So are r²SCAN's own gap and band edges above, and the energy by which the perfect crystal traps a carrier, which therefore compares only roughly with the energies here.", "At a charge of +1, it has 1 Al at 2.21 Å, 1 Ta at 2.29 Å and 1 O at 2.54 Å, where O had 1 Ta at 1.81 Å, 1 Al at 1.82 Å and 1 O at 2.68 Å, and lies 0.5 Å off the site. At a charge of 0, with one unpaired electron and 71% of the atoms' spin on one Ta, it has 1 Al at 2.21 Å, 1 Ta at 2.31 Å and 1 O at 2.58 Å, where O had 1 Ta at 1.81 Å, 1 Al at 1.82 Å and 1 O at 2.68 Å, and lies 0.8 Å off the site.", "At a charge of 0 the defect can capture a hole from the valence-band top, which frees 4.84 eV. The atoms then move, by 3.6 amu^½ Å in mass-weighted distance, and give 0.72 eV to phonons, so the emission peaks at 4.12 eV. Of that relaxation, 0.32 eV is the correction for the cell's size, mostly for the ions' polarisation beyond it. The motion and its forces are only those within the cell. By the forces that set off that motion, the phonons' mean energy is 94 meV, and so the Huang–Rhys factor is 7.7. That makes the band 0.61 eV wide at half its height in the cold, and 0.63 eV at 300 K. The two states' parabolas cross 5.9 eV up, which is the classical barrier to capture without light. Any error in HSE06's gap passes into these energies. Stiff modes rule the phonons' mean energy, and far softer ones the atoms' motion, so that Huang–Rhys factor can't be trusted. The hole is taken from its band's edge, though by this method it first traps itself in this crystal, by 0.71 eV, which would lower the zero-phonon line by as much. In our tests in GaN, this method's emission peaks were 0.15 to 0.9 eV too low.", "At a charge of −1 the extra electrons spread widely from each of the search's usual starting structures that settled in PBEsol, whose conduction band lies too low. So four distorted starting structures were relaxed again at a k-point where that band lies 0.15 eV higher. None gave a settled structure with those electrons localised in the gap. A DX centre isn't ruled out.", "Cl₂ and O₂ are taken as no richer than at 1000 K and 1 bar, and all else is at 0 K. With the Fermi level less than 2.23 eV above the valence-band top its energy is below zero, so it would form until it had pushed the Fermi level back.", "At a charge of −1, where it isn't stable, the last carriers may be the band's own, which only so small a cell holds near the defect. Only the nearest neighbours are listed, so longer bonds may be left out. In such a compound of Ta, HSE06's gap may be too wide as well as too narrow, and the levels' depths err with it. The edges' error also passes into the formation energies of charged states, and of those with a shallow or localised carrier.", "The remaining notes are on the crystal's structure and ground state.", "The crystal lies 7 meV per atom above another structure of this formula, a measured one (COD 9004254) in space group Pbcn."]}, "run_times": {"this_property": ["Our DFT code, r²SCAN single point, 5 runs: from 5 s (12 atoms, 72 k-points) to 2.7 min (96 atoms, 1 k-point, spin-polarised) on 4 vCPUs (Intel Xeon), summing to 6.1 min.", "Our DFT code, HSE06 single point with band energies (12 atoms, 36 k-points, bands at 7 k-points): 35 s on 16 vCPUs (AMD EPYC).", "Our DFT code, r²SCAN single point with band energies (12 atoms, 128 k-points, bands at 4 k-points): 8 s on 4 vCPUs (AMD EPYC).", "Our DFT code, r²SCAN DFPT Γ-point phonons, permittivity and Born charges with their ground state (12 atoms, 72 k-points, further k-points of its own for the field's response): 15 s on 16 vCPUs (AMD EPYC).", "pydefect, finite-size charge corrections, 12 runs: 3 to 4 s each on 4 vCPUs (AMD EPYC), summing to 38 s.", "Its runs, timed or not, include those on the perfect crystal, and any on an element, but not those behind its hull of competing phases."]}}